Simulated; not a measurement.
{"step": "CHCCCHCO* → CHCCCH* + CO*", "face": "Rh(100)", "about": "Part of a network of reactions for the thermal atomic layer deposition of Rh on itself. The slab was cut from the crystal at rev-vdW-DF2's lattice (a = 3.811 Å), and is 7.6 Å thick, with its lowest 60% of atoms held. In rev-vdW-DF2 its surface energy is 14% above that of the lowest face that was tried, (111). In rev-vdW-DF2's tests of this slab with Cl, CO and an adatom, a finer k-mesh than the energies' moved an energy of adsorption by up to 0.01 eV (0.6%), a wider cell (where the site was the same) by 0.007 eV (0.4%), and more held layers by 0.02 eV (1.1%), where the percentages are of those energies' mean size.", "method": "Plane-wave PAW DFT in our DFT code. rev-vdW-DF2 made the structures and vibrations, from starts that learned potentials proposed, and r²SCAN+rVV10, optB88-vdW and RPBE are single points on those structures. optB88-vdW is close kin to rev-vdW-DF2, so their agreement shows little, and RPBE has no dispersion, so it binds large fragments too weakly. A star marks what is adsorbed. Each fragment is alone in its cell on a clean face, where a film that grows is crowded and rough. Energies are electronic, with no zero-point energy unless they say so. The slab is Rh80, with its lowest 48 atoms held, in a cell of 1.16 nm² by 25 Å, with a dipole correction. Its k-mesh is 2×2 shifted for structures and 3×3 for energies, which are extrapolated from a Gaussian smearing of 0.2 eV. Each energy had a search for lower electronic states. rev-vdW-DF2's also tested for a magnet, and the other methods have spin only where it found one. Wavenumbers are with the slab held still, so by the reduced mass the stretch of a bond to one of its atoms is too low, by up to about half where that atom is much the lighter. Reactants and products are each at their lowest found, and apart, from runs that aren't among those timed here. Atoms count as bonded within 1.22 times the sum of their covalent radii plus 0.1 Å, and hollows of different stacking aren't told apart.", "search": "The learned potential PET-MAD began 18 scans and 40 guesses with the bonds half made, and refined the lowest, which it also tried at 24 other places. Another learned potential climbed from 32 copies of the lowest tops. DFT tried 2 of the lowest paths, and a lower one may exist. Moves between sites and conformers are taken to be faster than the step. One calculator jumped between all these structures, which is the likely cause of any warning on its trajectory's energy.", "known_errors": ["Against 15 barriers of small molecules on Ru, Rh, Ir and NiAl, derived from measurements (three are those of functionals that match molecular beams, one of them RPBE), the mean absolute error was 0.41 eV (46% of the mean size) in rev-vdW-DF2, 0.50 (55%) in r²SCAN+rVV10, 0.35 (39%) in optB88-vdW and 0.16 (18%) in RPBE. On average rev-vdW-DF2 put the 7 from the gas 0.56 eV (77%) too low, the 5 splittings on the surface 0.29 eV (31%) too low and the 3 recombinations 0.28 eV (22%) too high. In rev-vdW-DF2, 29 differences between them of over 0.2 eV (0.87 on average) were 58% off, and 86% had the right sign. So rev-vdW-DF2 missed our pass mark (0.2 eV and 25%, with differences under 50% off and 85% right in sign). RPBE met it. Trends between faces are barely tested. No measured case had a halogen, a precursor or a large ligand, or was on Mo or a silicide.", "A random 162 steps were searched again on PET-MAD alone, about three times as hard and from another seed. In rev-vdW-DF2 its top was over 0.1 eV lower (about 14% of a typical barrier) in 24, and that much higher in 11. Only 10 of the lower ones were converged saddles that lead to the products, and those were at most 0.5 eV lower.", "As a test of the program alone, VASP made r²SCAN+rVV10 single points on the same structures for 1099 steps of smaller fragments without spin. Its barriers differed from our DFT code's by a mean 0.004 eV (0.6% of their mean size), and by at most 0.03."], "outcome": "The top is a saddle that was converged on DFT's forces, with a negative curvature along its mode. DFT relaxations from its two sides gave the structures before and after it. Those could stop at 0.05 eV/Å, so either may be a shelf and no true minimum.", "top_above_the_reactants_eV": {"rev-vdW-DF2": 0.58, "r²SCAN+rVV10": 0.67, "optB88-vdW": 0.57, "RPBE": 0.33, "range": "0.34 eV, 63% of their mean size (0.10 eV without RPBE)"}, "reaction_energy_eV": {"rev-vdW-DF2": -0.84, "r²SCAN+rVV10": -0.85, "optB88-vdW": -0.87, "RPBE": -1.07, "range": "0.23 eV, 25% of their mean size (0.03 eV without RPBE)", "signs": "agree"}, "rates": {"about": "By transition-state theory, at kT/h over the highest in free energy of the top and the two sides, with no tunnelling, diffusion or count of equivalent paths. Where two fragments meet, a constant is per site, and is to be multiplied by both coverages. The adsorbate's atoms vibrate harmonically on a rigid slab, with imaginary modes and those under 50 cm⁻¹ raised to that, which understates the entropy of what is loosely bound.", "°C": [200, 300, 400], "forward": {"rev-vdW-DF2_zero_point_change_to_the_top_eV": -0.05, "rev-vdW-DF2_prefactor_over_the_top_at_300_°C_per_s": "4.3e+13", "log10_rate_constant_per_s": {"rev-vdW-DF2": [7.9, 9.0, 9.7], "r²SCAN+rVV10": [7.0, 8.2, 9.1], "optB88-vdW": [8.0, 9.1, 9.8], "RPBE": [10.6, 11.2, 11.7], "range": [3.6, 3.0, 2.6], "range_without_RPBE": [1.0, 0.9, 0.7]}}, "backward": {"rev-vdW-DF2_zero_point_change_to_the_top_eV": 0.0, "rev-vdW-DF2_prefactor_over_the_top_at_300_°C_per_s": "4.7e+12", "log10_rate_constant_per_s": {"rev-vdW-DF2": [-2.5, 0.2, 2.0], "r²SCAN+rVV10": [-3.5, -0.7, 1.3], "optB88-vdW": [-2.7, 0.0, 1.9], "RPBE": [-2.2, 0.4, 2.2], "range": [1.3, 1.1, 0.9], "range_without_RPBE": [1.0, 0.9, 0.7]}}}, "in_rev-vdW-DF2": {"apart": {"CHCCCHCO*": "C to 2 Rh (×4); C to 1 Rh; O to 2 Rh", "CHCCCH*": "C to 2 Rh (×4)", "CO*": "C to 2 Rh"}, "along_the_path": {"before": {"eV_against_the_top_on_the_structures_mesh": -0.61, "parting_C5–C7_Å": 1.45, "bonded": "C to 2 Rh (×4); C to 1 Rh; O to 2 Rh"}, "top": {"eV_against_the_top_on_the_structures_mesh": 0.0, "parting_C5–C7_Å": 1.71, "bonded": "C to 2 Rh (×4); C to 1 Rh"}, "after": {"eV_against_the_top_on_the_structures_mesh": -1.44, "parting_C5–C7_Å": 3.0, "bonded": "C to 2 Rh (×5)"}}, "at_the_top": {"bonds_to_the_slab_Å": {"C1–Rh(s)": [2.08, 2.08], "C3–Rh(s)": [2.13, 2.14], "C4–Rh(s)": [2.08, 2.11], "C5–Rh(s)": [2.2, 2.25], "C7–Rh(s)": [1.87]}, "own_bonds_Å": {"C1–H2": 1.1, "C1–C3": 1.4, "C3–C4": 1.35, "C4–C5": 1.43, "C5–H6": 1.1, "C5–C7": 1.71, "C7–O8": 1.18}, "bader_charge_e": -0.6, "bader_charges_e": {"C1": -0.13, "H2": 0.09, "C3": -0.23, "C4": -0.18, "C5": -0.13, "H6": 0.11, "C7": 0.94, "O8": -1.07}, "work_function_eV": {"clean": 5.37, "with_it": 5.19}, "d_band_centre_of_the_bonded_atoms_when_clean_eV": -1.69, "largest_move_of_a_slab_atom_Å": 0.23, "wavenumbers_cm-1": "389i 53 133 225 278 317 348 357 359 385 432 457 510 558 668 709 796 1011 1065 1166 1668 1826 2966 3000", "structure_Å": "C1 0.00 0.00 1.57; H2 0.01 0.55 2.52; C3 -0.01 -1.40 1.52; C4 0.02 -2.74 1.50; C5 -0.05 -4.16 1.73; H6 -0.67 -4.56 2.54; C7 1.48 -4.83 2.07; O8 1.94 -5.03 3.14; Rh(s) 1.34 0.58 0.09; Rh(s) -1.33 0.60 0.08; Rh(s) 1.40 -2.12 0.08; Rh(s) -1.40 -2.11 0.07; Rh(s) 1.43 -4.89 0.20; Rh(s) -1.34 -4.81 0.07"}}, "run_times": ["a search for a fragment's poses with the learned potential PET-MAD (88 atoms): 1,004 s on 16 vCPUs (AMD EPYC).", "a search for a step's saddles with the learned potential PET-MAD (88 atoms): 970 s on 16 vCPUs (AMD EPYC).", "rev-vdW-DF2 search for a saddle and its ends in our DFT code, with the learned potential PET-MAD choosing the steps (88 atoms): 1,146 s on 16 vCPUs (AMD EPYC).", "rev-vdW-DF2 relaxation of a slab in our DFT code (80 atoms): 67 s on 16 vCPUs (Intel Xeon).", "rev-vdW-DF2 single point on a slab in our DFT code, with a search for lower electronic states, 3 runs (80 to 88 atoms): 36 to 509 s each on 16 vCPUs (AMD EPYC, Intel Xeon).", "r²SCAN+rVV10 single point on a slab in our DFT code, with a search for lower electronic states, 2 runs (80 to 88 atoms): 157 to 485 s each on 16 vCPUs (AMD EPYC, Intel Xeon).", "optB88-vdW single point on a slab in our DFT code, with a search for lower electronic states, 2 runs (80 to 88 atoms): 72 to 129 s each on 16 vCPUs (AMD EPYC, Intel Xeon).", "RPBE single point on a slab in our DFT code, with a search for lower electronic states, 2 runs (80 to 88 atoms): 50 to 153 s each on 16 vCPUs (AMD EPYC, Intel Xeon).", "searches for saddles and their ends with a learned potential, and not DFT (88 atoms): 20 s on one shared H100.", "rev-vdW-DF2 force constants of an adsorbate by finite differences in our DFT code, 2 runs (88 atoms): 525 to 750 s each on 16 vCPUs (AMD EPYC, Intel Xeon)."]}